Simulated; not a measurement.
{"formula": "Ca2Ru2O7", "space_group": "Fd-3m", "property": "lattice thermal conductivity", "of": {"temperature_K": 300}, "method": {"name": "the phonons' Boltzmann equation with three-phonon, four-phonon and isotope scattering but none by spins, and wave-like tunnelling between branches, on forces from r²SCAN", "program": "The DFT code, phono3py 4.13 and FourPhonon 1.3, with our own scripts for the force constants", "known_error": "Our test against measurement left out runs that failed such a check."}, "notes": ["The crystal is taken as perfectly ordered, and any mixing of its elements on one kind of site, as in a solid solution, would usually lower the conductivity, and greatly if their masses differ widely.", "Wavevectors q are in the reciprocal axes of the conventional cell.", "The remaining notes are on the crystal's structure and ground state.", "A real form can lie above another if it is made at high pressure or temperature. DFT can also misrank two forms, as r²SCAN puts rutile above anatase, and hcp Co above bcc.", "r²SCAN can choose the wrong magnetic order, or give one to a crystal that really has none."], "caution": "Some of these results are doubtful; see the notes after them.", "structure": {"origin_choice": 2, "cell": {"a": 10.196}, "sites": [["Ca", "16c", 0, 0, 0], ["Ru", "16d", 0.5, 0.5, 0.5], ["O", "8a", 0.125, 0.125, 0.125], ["O", "48f", 0.4311, 0.125, 0.125]], "relaxed_in": "r²SCAN", "starting_structure": "a calculated one from the Materials Project"}, "values": {"conductivity_W_per_m_K": null}, "ground_state": {"method": "r²SCAN", "program": "dft", "energy_above_hull_meV_per_atom": 9, "magnetic_order": "antiferromagnetic"}, "notes_on_the_results": {"notes": ["The conductivity isn't settled, since the fitted force constants miss the cubic forces by 26.5%, where the limit is 25%. That is a failure of the fit, which in a magnet or a metal can come of the electrons changing their state as the atoms move.", "The solution itself came to 5.36 W/(m K), as a mean over directions. That and the figures below may be far off, and count as no values. The force constants were fitted to the forces in 18 randomly displaced supercells, without the long-range forces of Born charges, for which the crystal's gap in r²SCAN is too narrow.", "The forces are those of the antiferromagnetic state that was calculated, at 0 K. Its spins then have less symmetry than the crystal, so the fit averages the force constants over their domains, and misses the harmonic forces by 7.6%. Heat that the spins carry is left out, and so is their scattering of phonons. That scattering would lower the lattice's part, above all where the spins are disordered. In our test at 300 K, MnF₂, MnO and MnTe, and NiO and Fe₂O₃ with a U, came out at 0.7 to 1.4 times their measured conductivities, but Cr₂O₃ at 3.4 times.", "The heat capacity is 2.69 MJ/(m³ K). In displacements as large as classical thermal motion's, the cubic forces are 16% of the harmonic ones. The strongest bonds set that figure, which says little of a loosely held atom. Over all the modes, most of which carry little heat, the phonons' widths are on average 2.4% of their frequencies. Four-phonon collisions make 9% of the scattering of those that carry the heat.", "Half of the heat is carried by phonons below 65 cm⁻¹, and nine tenths below 231, in a spectrum that reaches 765. Half is carried by free paths of over 35 nm, in modes that hold 0.50% of the heat capacity. Half is carried by phonons that are faster than 3.9 km/s, and half by those that live longer than 9.1 ps. These medians follow whichever modes still carry the heat, so more scattering can raise them.", "By frequency, in steps of 50 cm⁻¹ from zero, the shares of the heat are 29, 42, 10, 8, 2, 2 and 3%, with 4% above 350. By branch, counted from the lowest at each wavevector, the first 6 carry 30, 22, 24, 1, 0 and 2%, and the other 60 together 21%.", "These are the 8 modes with the largest shares of the heat on this mesh of 343 wavevectors, each with its number of equivalent wavevectors, its frequency, speed and lifetime, and their joint share: branch 3 at q = (2/7, 0, 0), ×6, 67 cm⁻¹, 7.0 km/s, 19 ps, 8.9%; branch 3 at q = (1/7, 1/7, 1/7), ×8, 64 cm⁻¹, 7.6 km/s, 10 ps, 8.0%; branch 1 at q = (1/7, 1/7, 1/7), ×8, 33 cm⁻¹, 3.9 km/s, 38 ps, 7.8%; branch 2 at q = (1/7, 1/7, 1/7), ×8, 33 cm⁻¹, 3.9 km/s, 38 ps, 7.8%; branch 1 at q = (2/7, 2/7, 0), ×12, 49 cm⁻¹, 3.6 km/s, 38 ps, 7.7%; branch 1 at q = (3/7, 1/7, 1/7), ×24, 64 cm⁻¹, 3.9 km/s, 9.1 ps, 4.0%; branch 3 at q = (2/7, 2/7, 0), ×12, 97 cm⁻¹, 6.1 km/s, 6.8 ps, 3.9%; branch 3 at q = (3/7, 1/7, 1/7), ×24, 110 cm⁻¹, 5.3 km/s, 4.0 ps, 3.1%. The modes nearest Γ also stand for the longer waves that the mesh misses, so their shares, and those of the lowest frequencies, depend on the mesh.", "It would be 10% higher without four-phonon scattering, 1% higher with one isotope of each element, and the same by relaxation times, which treat every collision as resisting the flow. Tunnelling between modes gives 10% of it, or 0.51 W/(m K), which is left out of the shares of the heat above. Tunnelling isn't calculated again for any figure in grains, with one isotope or without four-phonon scattering. Our own correction for the longest sound waves, which phono3py's mesh samples poorly, gives 17% of the conductivity. In grains of 100 nm, whose walls scatter every phonon, it is 3.64 W/(m K), or 68% as much.", "A separate calculation of its harmonic spectrum, by frozen waves, found no imaginary mode at its own wavevectors.", "The remaining notes are on the crystal's structure and ground state.", "The crystal lies 9 meV per atom above another structure of this formula, one built by analogy with a form of Ca₂Os₂O₇, in space group Ima2.", "In its magnetic order, a distortion shifts atoms by up to 0.05 Å, which is averaged out in the structure that is given.", "Without a U, the gap in r²SCAN of a compound with moments on an open d shell can be several times too narrow.", "The ground state leaves out spin–orbit coupling, which is strong on Ru, and can change or remove the moments, and with them the order and any gap."]}, "run_times": {"this_property": ["Drawing of randomly displaced supercells: 2 s on 4 vCPUs (AMD EPYC).", "r²SCAN single point, 16 runs (spin-polarised): from 17 min (176 atoms, 18 k-points) to 3.0 h (220 atoms, 16 k-points) on 32 vCPUs (AMD EPYC), summing to 18 h.", "r²SCAN single point, 6 runs (spin-polarised): from 15 min (132 atoms, 16 k-points) to 77 min (176 atoms, 12 k-points) on 16 vCPUs (AMD EPYC), summing to 3.2 h.", "phono3py and FourPhonon, phonon Boltzmann transport with three-phonon scattering and randomly sampled four-phonon processes, after a fit of force constants to given forces (22 atoms, 343 three-phonon q-points): 1.7 min on 16 vCPUs (Intel Xeon).", "Together these used 634 vCPU-hours."]}}